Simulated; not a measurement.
{"formula": "CsB3O5", "space_group": "P2_12_12_1", "property": "relaxed structure and ground state", "method": {"name": "BEEF-vdW", "program": "VASP 6.6.1", "in_general": "The crystal is relaxed with density functional theory in VASP, a plane-wave PAW code, using BEEF-vdW, a nonlocal van der Waals functional that was trained on molecules, solids and surfaces, with spin. DFT starts from a learned potential's guess (PET-MAD or PET-OMat) where that lies near the starting structure, and from the starting structure too where the guess goes far. A few collinear magnetic orders are tried wherever a moment survives, and the relaxation keeps the starting symmetry unless such an order lowers it. All this is at 0 K, for perfectly ordered crystals, without zero-point energy, spin–orbit coupling or a Hubbard U. VASP gives the energies, forces and stresses, and our own optimiser moves the atoms and the cell, with the stress corrected for the finite cutoff."}, "values": {"volume_Å3_per_atom": 14.54, "density_g_per_cm3": 3.11, "formation_energy_eV_per_atom": -2.418, "band_gap_eV": 5.32, "least_direct_gap_eV": 5.36, "magnetic_order": "none"}, "structure": {"cell": {"a": 6.174, "b": 8.609, "c": 9.848}, "sites": [["Cs", "4a", 0.0071, 0.2381, 0.1363], ["B", "4a", 0.0286, 0.9271, 0.8025], ["B", "4a", 0.059, 0.1494, 0.6428], ["B", "4a", 0.2466, 0.6298, 0.032], ["O", "4a", 0.0502, 0.7726, 0.7762], ["O", "4a", 0.1029, 0.5662, 0.9429], ["O", "4a", 0.125, 0.4792, 0.6029], ["O", "4a", 0.1562, 0.0321, 0.7343], ["O", "4a", 0.2355, 0.2153, 0.5588]], "relaxed_in": "BEEF-vdW", "starting_structure": "a measured one from the Crystallography Open Database", "before_relaxation": {"space_group": "P2_12_12_1", "cell": {"a": 6.213, "b": 8.521, "c": 9.17}, "sites": [["Cs", "4a", 0.0196, 0.2412, 0.1293], ["B", "4a", 0.0288, 0.9247, 0.8051], ["B", "4a", 0.0755, 0.149, 0.6477], ["B", "4a", 0.2342, 0.629, 0.0306], ["O", "4a", 0.0376, 0.772, 0.7672], ["O", "4a", 0.0857, 0.5656, 0.9435], ["O", "4a", 0.127, 0.4786, 0.5974], ["O", "4a", 0.1679, 0.0306, 0.7449], ["O", "4a", 0.248, 0.2147, 0.5589]]}}, "measured": ["Measured at an unlisted temperature: a = 6.213 Å, b = 8.521 Å and c = 9.170 Å (Krogh-Moe, Acta Crystallographica B, 1974; COD 2105428). The relaxed volume is 7.8% larger. In the measured cell, the relaxed fractional coordinates put every atom within 0.13 Å of its measured place."], "notes_on_the_results": {"notes": ["Relaxed CsB₃O₅: space group P2_12_12_1, 36 atoms in the primitive cell, 14.54 Å³ per atom, 3.11 g/cm³", "Neighbours: Cs has 10 O at 3.06 to 3.96 Å [1 more O at 4.09 Å]. B1 and B3 have 3 O at 1.36 to 1.41 Å. B2 has 4 O (2 at 1.48 and 2 at 1.49 Å). O1 has 2 B at 1.36 and 1.49 Å (123° apart) and 2 Cs at 3.06 and 3.71 Å. O2 has 2 B at 1.36 and 1.49 Å (127° apart) and 2 Cs at 3.46 and 3.70 Å. O3 has 2 B at 1.40 and 1.41 Å (120° apart) and 3 Cs (1 at 3.34, 1 at 3.35 and 1 at 3.96 Å). O4 has 2 B at 1.37 and 1.48 Å (121° apart) and 2 Cs at 3.20 and 3.27 Å. O5 has 2 B at 1.36 and 1.48 Å (123° apart) and 1 Cs at 3.46 Å. The shortest Cs–B distance is 3.59 Å.", "Formation energy: −2.418 eV per atom, from bcc Cs (space group Im-3m), α-rhombohedral B (space group R-3m) and O₂ molecules.", "Magnetism: no moments survive from a start with parallel spins.", "Band gap (BEEF-vdW): 5.32 eV, indirect, from a point near k = (0, 0.3, 0) to Γ. At their nearest, the two edges' k-points lie 0.22 Å⁻¹ apart. The least direct gap is 5.36 eV, at Γ. Here k is in the reciprocal axes of the conventional cell."]}, "run_times": {"this_calculation": ["The learned potential PET-MAD, first guess at the structure, which DFT may not use (36 atoms): 16 s on 4 vCPUs (Intel Xeon).", "VASP, BEEF-vdW single point, 2 runs (36 atoms): 2.6 min (12 k-points, spin-polarised, light settings) and 3.1 min (54 k-points) on 32 vCPUs (AMD EPYC).", "The learned potential PET-OMat, finite-difference Hessian to precondition DFT's relaxation (36 atoms): 14 s on 4 vCPUs (Intel Xeon).", "VASP, BEEF-vdW relaxation (36 atoms, 12 k-points, 9 steps): 8.7 min on 32 vCPUs (AMD EPYC).", "VASP, BEEF-vdW single point with band energies (36 atoms, 24 k-points, bands at 69 k-points): 6.0 min on 32 vCPUs (AMD EPYC).", "Together these used 11 vCPU-hours."]}}